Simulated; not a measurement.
{"formula": "Rb2Sc2NpSe6", "space_group": "C2/m", "property": "effective masses", "method": {"name": "r²SCAN+rVV10 without spin–orbit coupling or phonons, as the bare bands' conductivity masses, averaged over each edge's carriers at 300 K", "program": "The DFT code and BoltzTraP2 26.3.1"}, "notes": ["A carrier's mass is the harmonic mean over directions.", "The distance to the next band is the least at one k-point, among the states within 0.1 eV of the edge.", "The masses are averaged over magnetic domains.", "The moments are held in their order, which a real crystal may have lost at 300 K. Another order, even of nearly the same energy, can halve or double a heavy mass.", "Values are capped at 50 mₑ. A heavier mass is only rough, and the interpolation's noise can make it far too light.", "In reality an actinide's 5f bands are much changed by spin–orbit coupling and by correlation, which are left out, so the figures for any edge that is made of them are only a rough guide.", "The remaining notes are on the crystal's structure and ground state.", "A partly filled 5f shell has several states in r²SCAN, and a calculation can end in one that is up to 0.1 eV per atom above the lowest, with another gap and another ranking of the magnetic orders.", "The ground state's moments on neptunium are the spins alone, without the orbital moments that spin–orbit coupling brings. The real moments on neptunium, and their order, may be quite different, or they may vanish.", "r²SCAN puts the filled 5f levels of neptunium too high and the empty ones too low, so the real gap may be much wider than r²SCAN's.", "With spin–orbit coupling a gap in r²SCAN+rVV10 is usually too narrow, so it needn't be nearer the real one than the gap without.", "r²SCAN+rVV10 can choose the wrong magnetic order, or give one to a crystal that really has none."], "caution": "Some of these results are doubtful; see the notes after them.", "structure": {"cell": {"a": 6.9, "b": 12.013, "c": 8.367, "beta": 105.84}, "sites": [["Rb", "4g", 0, 0.1651, 0], ["Sc", "4h", 0, 0.333, 0.5], ["Np", "2c", 0, 0, 0.5], ["Se", "4i", 0.2822, 0, 0.3112], ["Se", "8j", 0.2339, 0.1709, 0.6883]], "relaxed_in": "r²SCAN+rVV10", "starting_structure": "a calculated one from the Alexandria database"}, "values": {"electron_mass_mₑ": 4.7, "electron_masses_by_direction_mₑ": {"along a": 2.6, "along b": 3.9, "normal to the ab plane": "over 50"}, "electron_density_of_states_mass_mₑ": 5.9, "effective_density_of_conduction_states_at_300_K_per_cm3": 3.6e+20, "distance_to_the_next_conduction_band_of_its_spin_eV": 0.0, "hole_mass_mₑ": 5.7, "hole_masses_by_direction_mₑ": {"along b": 3.1, "along a": 5.1, "normal to the ab plane": "over 50"}, "hole_density_of_states_mass_mₑ": 7.0, "effective_density_of_valence_states_at_300_K_per_cm3": 4.6e+20, "distance_to_the_next_valence_band_of_its_spin_eV": 0.03}, "ground_state": {"method": "r²SCAN+rVV10", "program": "dft", "energy_above_hull_meV_per_atom": 0, "magnetic_order": "antiferromagnetic"}, "notes_on_the_results": {"notes": ["Electrons: 2.62 mₑ along a, 3.88 along b and 610 normal to the ab plane, with a harmonic mean of 4.68. Their density-of-states mass, with all bands and valleys, is 5.89 mₑ. At the edge's own wavevector, the next band of its spin lies 0.09 eV higher. Among the states within 0.1 eV of the edge, that vertical distance falls to zero.", "Holes: 3.08 mₑ along b, 5.11 along a and 350 normal to the ab plane, with a harmonic mean of 5.74. Their density-of-states mass, with all bands and valleys, is 6.97 mₑ. At the edge's own wavevector, the next band of its spin lies 0.09 eV lower. Among the states within 0.1 eV of the edge, that vertical distance falls to about 0.03 eV.", "The magnetic cell is twice as large as the crystal's primitive cell. That folds the bands, so the next band can be the same one, brought from another wavevector.", "The remaining notes are on the crystal's structure and ground state.", "The ground state's band edges weren't searched for again with spin–orbit coupling, so its gap with that may be too wide."], "on_the_method": {"known_error": "We have no test on magnets or on bands as narrow as its electrons' and holes', whose masses depend strongly on the functional, and whose real carriers often hop as small polarons."}}, "run_times": {"this_property": ["r²SCAN+rVV10 single point with band energies, 5 runs (22 atoms, 72 k-points, spin-polarised): from 3.8 min (bands at 46 k-points) to 11 min (bands at 320 k-points) on 16 vCPUs, summing to 28 min.", "BoltzTraP2, band interpolation and Boltzmann transport (22 atoms, 20 bands, 465 irreducible k-points): 10 s on 4 vCPUs (AMD EPYC).", "Together these used 7.4 vCPU-hours."]}}